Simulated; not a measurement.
{"formula": "Cs2AgCl2F2", "space_group": "Cmce", "property": "refractive index and optical absorption", "method": {"name": "r²SCAN+rVV10 by independent particles, moved to HSE06's gap, without excitons, local fields, phonons or spin–orbit coupling", "program": "dft", "known_error": "We have no test on magnets, and in our tests on 54 other crystals with direct gaps over 1.2 eV, it missed the refractive index measured below the gap by 3% on average."}, "notes": ["In a magnet one shift for all transitions is crude, and those within an ion's own shell, which colour many such crystals, are missing.", "The onsets share the error of HSE06's gap. We have no test on such magnets, and in our tests on 44 magnetic insulators of 3d metals HSE06 missed the measured gap by 0.7 eV on average.", "Coordinates of k are in the reciprocal axes of the conventional cell.", "The remaining notes are on the crystal's structure and ground state.", "Without a U, the gap in r²SCAN+rVV10 of a compound with moments on an open d shell can be several times too narrow.", "r²SCAN+rVV10 can choose the wrong magnetic order, or give one to a crystal that really has none."], "caution": "The crystal's structure or ground state is in some doubt; see the notes after the results.", "values": {"refractive_index_at_long_wavelengths": 1.78, "electronic_permittivity": 3.17, "refractive_index_at_589_nm": 1.89, "refractive_index_at_589_nm_by_polarisation": {"along a": 1.97, "along b": 1.85, "along c": 1.85}, "birefringence_at_long_wavelengths": 0.126, "birefringence_at_589_nm": 0.12, "abbe_number": null, "onset_of_direct_absorption_at_1_per_μm_eV": 2.87, "onset_above_band_gap_eV": 0.82, "onset_of_direct_absorption_at_10_per_μm_eV": 2.89, "direct_absorption_at_589_nm_per_μm": 0, "efficiency_of_an_ideal_solar_cell_0.5_μm_thick_by_direct_absorption_percent": 4.1}, "structure": {"cell": {"a": 15.732, "b": 6.819, "c": 6.818}, "sites": [["Cs", "8d", 0.3772, 0, 0], ["Ag", "4a", 0, 0, 0], ["Cl", "8d", 0.1564, 0, 0], ["F", "8f", 0, 0.2192, 0.2192]], "relaxed_in": "r²SCAN+rVV10", "starting_structure": "a calculated one, made by putting other elements into a structure from the Materials Project or the Crystallography Open Database and relaxing it with the learned potential PET-OMat"}, "ground_state": {"method": "r²SCAN+rVV10", "program": "dft", "energy_above_hull_meV_per_atom": 8, "magnetic_order": "ferromagnetic", "kind_of_order_is_decided_in_this_method": false}, "notes_on_the_results": {"notes": ["Every transition is moved up by 1.11 eV, which makes the least direct gap 2.87 eV, as in HSE06. The band gap in HSE06 is 2.05 eV, and without a phonon or the flip of a spin nothing is absorbed between the two.", "The transition across r²SCAN+rVV10's least direct gap, at a point near k = (0, 0.45, 0), is forbidden or nearly so: its Kane energy 2|p|²/m is under 0.01 eV. The first transition at that point whose mean Kane energy is 1 eV or more lies 1.71 eV higher. But absorption is strong just above that gap, so the transition across the least direct gap doesn't describe the edge.", "Some polarisation reaches 1 per μm at 2.87 eV, and at 3.13 eV all of them do, a spread of 0.26 eV. By axis, it is first reached at 3.13 eV along a, 2.87 eV along b and 2.87 eV along c.", "Up to 10 eV, the mean ε₂, smoothed by 0.1 eV, has 5 peaks, of which the lowest in energy and the most prominent are 2.7 at 3.0 eV, 2.7 at 3.8 eV, 1.5 at 4.7 eV and 1.1 at 5.3 eV.", "The mean index rises by 0.1569 from 656 to 486 nm, for an Abbe number of 5.7, which doesn't count, since with the flip of a spin the crystal could absorb some of that light across its band gap.", "Sunlight (AM1.5G) offers 13.5 mA/cm² above the band gap of 2.05 eV, of which a film 500 nm thick on a mirror, with no reflection at its front, absorbs 2.6 by direct transitions. With only the radiative loss of a perfect absorber with that gap, a film's efficiency would be 4.1%.", "The remaining notes are on the crystal's structure and ground state.", "The magnetic order is undecided, since the lowest states are too close to rank with confidence."]}, "run_times": {"this_property": ["HSE06 single point with band energies (14 atoms, 3×3×3 k-mesh, bands at 11 k-points, spin-polarised): 46 s on 16 vCPUs (Intel Xeon).", "r²SCAN+rVV10 single point with independent-particle optics (14 atoms, 120 k-points, 60-point k-mesh for the optics, 133 bands, k·p interpolation between the k-points, spin-polarised): 33 s on 16 vCPUs (Intel Xeon).", "r²SCAN+rVV10 single point with independent-particle optics (14 atoms, 120 k-points, 1 k-point for the optics, 26 empty bands, spin-polarised): 61 s on 16 vCPUs (Intel Xeon).", "Together these used 37 vCPU-minutes."]}}